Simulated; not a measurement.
{"formula": "LiCa2C3H", "space_group": "P4/mbm", "property": "point defect", "of": {"defect": "B on C's site", "site": ["C", "2d", 0, 0.5, 0]}, "method": {"name": "r²SCAN supercell at one k-point, searched from several starting structures in PBEsol, corrected for its size, and set against HSE06's band edges", "program": "VASP 6.6.1, with our DFT code for the band edges and the permittivity, and pydefect 0.10.1 for the correction", "known_error": "Twenty-four acceptors' levels were 0.26 eV from measured ones on average, and mostly too deep, and localised holes were up to 0.8 eV too deep; formation energies were 0.5 eV off for Schottky and Frenkel pairs, nearly all in halides, and a like calculation of neutral oxygen vacancies was 0.8 eV off."}, "notes": ["Only the nearest neighbours are listed, so longer bonds may be left out.", "The remaining notes are on the crystal's structure and ground state.", "The gap in r²SCAN is typically 20 to 30% too narrow, by our tests."], "caution": "Some of these results are doubtful; see the notes after them.", "structure": {"cell": {"a": 6.792, "c": 3.75}, "sites": [["Li", "2a", 0, 0, 0], ["Ca", "4h", 0.1815, 0.6815, 0.5], ["C", "2d", 0, 0.5, 0], ["C", "4g", 0.3624, 0.8624, 0], ["H", "2b", 0, 0, 0.5]], "relaxed_in": "r²SCAN", "starting_structure": "a measured one from the Crystallography Open Database"}, "values": {"host_band_gap_eV": 2.0, "stable_charges": [0, -1], "further_charges_may_be_stable": true, "transition_levels": [{"charges": "0/-1", "above_valence_band_eV": 0.1, "below_conduction_band_eV": 1.9}], "formation_energy_with_fermi_level_at_valence_band_top_eV": {"0": 1.24, "-1": 1.33}, "formation_energy_with_fermi_level_in_mid_gap_eV": 0.34, "growth_for_these_energies": {"favours_the_defect": "most", "chemical_potentials_from_elements_at_0_K_eV": {"B": -0.64, "C": -0.47}, "in_equilibrium_with": ["elemental Ca", "solid Ca₂C₃ from our own calculations", "solid CaH₂ from the Materials Project", "solid LiBC from the Materials Project"]}, "unpaired_electrons": {"0": 1, "-1": 0}}, "ground_state": {"method": "r²SCAN", "program": "our DFT code", "energy_above_hull_meV_per_atom": 0, "magnetic_order": "none"}, "notes_on_the_results": {"notes": ["Charges from +3 to −1 were calculated, in a supercell of 56 atoms whose images lie 9.6 Å apart. There, at one mean-value k-point, away from Γ, VASP relaxed 16 defect structures with PBEsol, and then, with r²SCAN, the best at each charge that the defect held. A relaxation stops, often at its first step in the second functional, once it is predicted to gain under 4 meV more in the first or 8 meV in the second, and that gain is counted. One that runs out of steps may have up to 50 meV left. The size correction (after Kumagai and Oba) uses a static permittivity of 13 to 45 by axis. Of two sites it is on the one that is lowest at a charge of −1, by 0.19 eV in PBEsol. Its other charges were started only there, and on another site its levels may differ.", "Aligned by the mean electrostatic potential, HSE06's valence-band top lies 0.23 eV below r²SCAN's, and its conduction-band bottom 0.19 eV above r²SCAN's, whose gap is 1.57 eV with the supercell's settings. Unless it is said below, a deep level stays put while those edges move, so its depth changes by that edge's shift.", "At the level (0/−1) the hole is localised on and around one C (one with 1 B, 6 Ca and 2 Li neighbours). Its energy is taken from the orbital that it empties, in the distorted cell with that orbital filled, since r²SCAN would spread it out, and moves with the valence-band top from r²SCAN to HSE06. In our tests holes that spread this far over their neighbours came out 0.2 to 0.3 eV too deep in a cell of the usual size. So this acceptor may really be shallow. It isn't known whether the defect can turn positive, since no starting structure put a second hole into the first one's distortion.", "At a charge of −1, it has 2 C at 1.42 Å, where C had 2 C at 1.32 Å. At a charge of 0 the defect has the localised hole. 26% of its orbital is on one C, with 26% on another C nearby. The first C's bond to B, of 1.42 Å, hardly changes, its 2 bonds to Li, of 2.41 Å, lengthen by between 0.06 and 0.11 Å, and its 6 bonds to Ca, of 2.48 to 2.93 Å, lengthen by between 0.01 and 0.06 Å.", "These further numbers aren't settled. The distortion that traps the hole costs 0.40 eV, so that its light would peak at 1.50 eV.", "With the Fermi level at the valence-band top, the formation energy is 2.39 eV at a charge of +2 and 2.89 eV at +1. By these runs those charges are never stable, and in a larger cell the defect may not keep them.", "H₂ is taken as no richer than at 1000 K and 1 bar, and all else is at 0 K. With the Fermi level less than 0.66 eV below the conduction-band bottom its energy is below zero, so it would form until it had pushed the Fermi level back."]}, "run_times": {"this_property": ["Our DFT code, r²SCAN single point (14 atoms, 48 k-points): 9 s on 4 vCPUs (Intel Xeon).", "Our DFT code, HSE06 single point with band energies (14 atoms, 54 k-points, bands at 4 k-points): 40 s on 16 vCPUs (Intel Xeon).", "Our DFT code, r²SCAN single point with band energies (14 atoms, 108 k-points, bands at 4 k-points): 13 s on 4 vCPUs (Intel Xeon).", "Our DFT code, r²SCAN DFPT Γ-point phonons, permittivity and Born charges with their ground state (14 atoms, 80 k-points, further k-points of its own for the field's response): 19 s on 16 vCPUs (AMD EPYC).", "Our DFT code, r²SCAN DFPT Γ-point phonons with their ground state (14 atoms, 350 k-points): 35 s on 16 vCPUs (AMD EPYC).", "pydefect, finite-size charge corrections, 29 runs: 1 to 3 s each on 4 vCPUs (AMD EPYC), summing to 62 s.", "Its runs, timed or not, include those on the perfect crystal, and any on an element, but not those behind its hull of competing phases."]}}